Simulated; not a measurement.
{"material": "amorphous SiO₂/largely crystalline HfO₂ with an oxide layer of 75% Nd and 25% Mo", "family": "dipole layers between amorphous silica and largely crystalline hafnia", "design": {"dopant": "Nd", "codopant": "Mo", "share": 25}, "added_cations_1e14_per_cm2": {"Mo": 1.81, "Nd": 5.44}, "method": "Learned potentials made this structure. NEP89 quenched the two films, and PET-MAD relaxed them, and then, with every mass set to 25 u, melted the middle of the stack at 5000 K, held it at 3200 K for 4.5 ps, cooled it to 1400 K in 9 ps and then to 100 K, and relaxed it. r²SCAN in our DFT code at 500 eV (PAW, Γ point, dipole correction) then relaxed it for up to 12 steps, towards 0.12 eV/Å. Atoms tagged 0 stayed where the potentials put them, and those tagged 2 moved as one body. The undoped stacks' and crystalline oxides' values were calculated beforehand in our DFT code, with the same PAW files. A threshold shift is the vacuum step of a blank, which is the same stack with a layer of HfO₂, less this stack's. The learned potential is poor for open 4f shells, so it melted La in place of Nd, and only the DFT relaxation tells the two apart. There Nd is trivalent, with its 4f electrons held in the core, so their levels are left out of the gap.", "check_against_measurements": "This method missed its check: for six elements, differences between mean shifts were 0.32 V off, where 0.25 was allowed and predicting no change gives 0.44. That supports a large change's direction, and not its size. The other quantities are unchecked. No measured shift was compared for Mo. No measured shift was compared for Nd.", "limits": "There is no silicon channel, gate metal or fixed charge, and the layer was put at the interface by hand. The potentials have no explicit long-range electrostatics. PET-MAD's energies favour large dipoles more than r²SCAN's do, so it probably exaggerates differences between layers. The slab's free faces can set its gap. The melt's height is fixed by an assumed volume for each oxide, which the added thickness mostly repeats.", "note": "This is one small glass. Its step scatters from glass to glass by 0.6 to 1.2 V, depending on the layer, so only the mean of many is a prediction. A state's shares are as our DFT code divides it among the atoms, and another division would give other shares.", "caution": "Some of these results are doubtful; see the notes after them.", "zero_of_the_shifts": "The blank only adds HfO₂ to HfO₂, which should shift nothing, yet its vacuum step lies 0.26 ± 0.05 V from that of the stack with no layer, for an unknown cause. So the zero of these shifts is unsure by about that much, and those from the blank were mostly more negative than the measured ones.", "threshold_shift_of_all_cells_V": {"mean": -0.444, "standard_error": 0.076, "cells": 126, "mean_from_the_stack_with_no_layer": -0.181}, "r2SCAN": {"vacuum_step_hafnia_less_silica_eV": -0.101, "slab_gap_eV": 2.445, "highest_filled_state_shares": {"O": 0.95, "Si": 0.0, "Hf": 0.05, "Nd": 0.0, "Mo": 0.0}, "lowest_empty_state_shares": {"O": 0.39, "Si": 0.0, "Hf": 0.0, "Nd": 0.04, "Mo": 0.57}, "threshold_shift_V": -1.044, "largest_force_left_eV_per_angstrom": 0.107, "dopants": {"Mo": {"effective_coordination_number": 4.09, "oxygen_bond_angstrom": 1.787, "share_of_its_oxygens_on_Si": 0.11, "share_of_its_oxygens_on_Hf": 0.44}, "Nd": {"effective_coordination_number": 6.07, "oxygen_bond_angstrom": 2.435, "share_of_its_oxygens_on_Si": 0.26, "share_of_its_oxygens_on_Hf": 0.61}}, "Si_O_Si_bridges": 44, "oxygens_on_one_Si": 8, "O_O_bonds": 0}, "structure_from_the_learned_potentials": {"cell_angstrom": [10.5, 10.5, 30.0], "elements": "O O O O O O O O O Si O O Si Si O Si Si Si O O O O O O O Si O O O O O Si O O O O O O O O O O Si Si Si O Si O O O Si O O O Si Si O O Si Si Si O Si O Si Si O O Si O Si Si O Hf O O Hf Hf Hf O O Hf Hf O O O O Hf O O O O Hf Hf Hf Hf Hf O O O O Hf Hf O O O Hf O Hf O O O Hf Hf O O Hf O O Hf O Hf O O O Hf Hf O O O O O O Hf O O O O O O O O O O O O O Nd O O Nd O O O Nd Mo O Nd O Mo O O O Nd O O Nd", "tags": "01101110110101000101001000100111001000011100110111111101000100000100111121112212122111121122111111222112222212221121222222121221111122122212111111111111111111111111111", "positions_angstrom": [[2.528, 2.356, 7.893], [2.125, 8.198, 11.087], [9.86, 0.452, 10.8], [9.384, 2.866, 5.621], [2.602, 6.377, 13.229], [0.775, 5.989, 11.394], [0.033, 2.123, 12.975], [5.701, 1.542, 8.279], [3.927, 2.174, 10.194], [2.432, 8.689, 9.56], [9.777, 0.232, 5.89], [10.125, 8.338, 10.466], [1.121, 2.605, 8.667], [9.586, 0.986, 12.326], [4.651, 5.591, 5.351], [5.046, 5.304, 8.505], [5.757, 1.38, 6.666], [10.309, 9.793, 9.724], [10.267, 6.33, 7.706], [5.668, 2.184, 13.186], [6.161, 8.542, 8.008], [0.676, 4.146, 8.511], [5.357, 7.984, 13.123], [8.3, 8.687, 6.339], [2.06, 7.514, 8.491], [2.782, 2.344, 6.275], [1.085, 4.445, 13.532], [6.246, 7.569, 5.565], [6.214, 5.723, 7.473], [9.107, 8.214, 15.093], [1.402, 9.943, 9.337], [0.661, 7.601, 11.477], [2.756, 3.814, 5.587], [6.211, 10.37, 6.192], [6.373, 10.297, 12.23], [10.495, 1.789, 7.826], [9.468, 9.701, 8.345], [2.093, 6.323, 6.182], [4.251, 1.66, 6.053], [3.998, 9.065, 9.428], [1.363, 2.305, 10.241], [6.333, 8.324, 10.61], [6.706, 8.83, 6.511], [8.045, 3.649, 6.207], [2.692, 2.6, 11.156], [2.834, 1.82, 12.525], [3.29, 5.213, 6.169], [9.517, 10.234, 13.316], [6.477, 2.093, 10.692], [4.851, 6.596, 9.444], [10.4, 3.428, 13.971], [5.603, 4.055, 9.407], [8.152, 1.776, 12.358], [0.094, 7.923, 12.995], [1.117, 7.121, 7.22], [6.574, 1.363, 12.178], [1.428, 1.684, 5.626], [7.371, 4.934, 5.379], [9.78, 4.975, 8.472], [1.883, 5.245, 12.358], [6.162, 5.963, 5.868], [6.855, 2.518, 6.23], [9.676, 9.382, 6.774], [8.59, 4.231, 7.647], [10.389, 1.69, 6.194], [5.355, 8.153, 9.35], [3.717, 4.89, 7.7], [0.492, 8.458, 6.529], [6.436, 8.659, 12.203], [9.087, 5.107, 9.936], [5.353, 2.432, 9.564], [9.19, 8.672, 13.575], [3.607, 9.133, 24.649], [1.779, 4.755, 20.017], [7.01, 10.371, 20.996], [6.518, 1.214, 18.39], [1.858, 2.733, 24.219], [1.859, 7.982, 24.216], [8.286, 1.011, 17.512], [7.11, 6.692, 24.585], [3.904, 1.142, 18.609], [3.608, 5.318, 23.118], [5.359, 7.981, 24.217], [3.695, 8.103, 20.992], [9.025, 4.207, 13.474], [4.444, 1.149, 15.871], [5.581, 3.01, 20.114], [0.112, 0.068, 23.118], [8.922, 5.827, 18.414], [3.934, 4.829, 18.527], [0.106, 3.883, 24.642], [5.357, 9.448, 22.829], [2.086, 0.799, 19.874], [5.617, 8.325, 20.69], [5.393, 1.109, 20.19], [1.708, 8.242, 20.765], [8.956, 9.576, 20.474], [9.097, 2.707, 18.152], [0.109, 6.694, 24.585], [3.61, 1.443, 24.591], [1.859, 4.197, 22.827], [3.923, 2.124, 14.222], [9.824, 4.292, 17.354], [8.861, 9.452, 22.825], [1.861, 1.47, 22.637], [8.862, 6.723, 22.631], [8.858, 2.731, 24.212], [0.109, 9.135, 24.643], [8.855, 6.262, 20.374], [7.106, 3.882, 24.638], [5.355, 1.469, 22.631], [7.11, 1.442, 24.582], [5.27, 10.467, 17.248], [5.232, 4.912, 20.141], [5.358, 6.72, 22.634], [6.655, 6.084, 15.903], [5.357, 2.732, 24.212], [8.858, 4.2, 22.824], [8.864, 1.472, 22.629], [0.108, 5.317, 23.117], [1.861, 6.719, 22.634], [7.109, 0.065, 23.116], [0.326, 10.457, 20.912], [3.609, 3.884, 24.645], [1.809, 6.711, 19.505], [7.108, 5.317, 23.117], [3.609, 0.066, 23.123], [0.029, 5.145, 20.938], [1.961, 1.372, 15.044], [2.845, 6.695, 16.06], [3.507, 5.119, 21.071], [3.647, 0.384, 21.045], [1.861, 9.446, 22.825], [8.86, 7.984, 24.213], [7.696, 7.985, 20.111], [3.608, 6.692, 24.589], [0.109, 1.442, 24.589], [5.356, 4.198, 22.823], [1.333, 9.212, 16.019], [7.109, 9.133, 24.642], [2.037, 2.787, 19.733], [2.118, 9.363, 19.183], [8.946, 9.982, 18.54], [10.137, 7.934, 20.623], [5.207, 8.487, 16.699], [6.684, 5.175, 13.433], [7.128, 10.219, 16.422], [0.916, 6.874, 15.146], [1.136, 4.543, 17.985], [7.958, 8.21, 12.635], [7.764, 4.337, 11.464], [7.474, 3.436, 15.74], [10.47, 3.302, 15.563], [9.719, 0.653, 15.949], [4.565, 6.38, 14.547], [0.958, 0.429, 16.154], [5.511, 6.812, 19.356], [3.563, 7.472, 18.145], [5.287, 9.518, 19.163], [7.698, 4.938, 14.96], [2.762, 4.221, 11.464], [1.341, 1.083, 17.755], [9.266, 5.611, 15.714], [3.137, 3.082, 17.387], [7.147, 5.348, 20.972], [3.836, 3.856, 15.01], [7.539, 8.009, 17.123]]}, "structure_after_r2SCAN": {"cell_angstrom": [10.5, 10.5, 30.0], "elements": "O O O O O O O O O Si O O Si Si O Si Si Si O O O O O O O Si O O O O O Si O O O O O O O O O O Si Si Si O Si O O O Si O O O Si Si O O Si Si Si O Si O Si Si O O Si O Si Si O Hf O O Hf Hf Hf O O Hf Hf O O O O Hf O O O O Hf Hf Hf Hf Hf O O O O Hf Hf O O O Hf O Hf O O O Hf Hf O O Hf O O Hf O Hf O O O Hf Hf O O O O O O Hf O O O O O O O O O O O O O Nd O O Nd O O O Nd Mo O Nd O Mo O O O Nd O O Nd", "tags": "01101110110101000101001000100111001000011100110111111101000100000100111121112212122111121122111111222112222212221121222222121221111122122212111111111111111111111111111", "positions_angstrom": [[2.528, 2.356, 7.893], [2.144, 8.212, 11.084], [9.903, 0.356, 10.762], [9.384, 2.866, 5.621], [2.718, 6.293, 13.203], [0.932, 5.927, 11.288], [0.163, 1.942, 12.887], [5.701, 1.542, 8.279], [3.975, 2.103, 10.155], [2.458, 8.685, 9.558], [9.777, 0.232, 5.89], [10.174, 8.238, 10.382], [1.121, 2.605, 8.667], [9.653, 0.844, 12.295], [4.651, 5.591, 5.351], [5.046, 5.304, 8.505], [5.757, 1.38, 6.666], [10.344, 9.716, 9.697], [10.267, 6.33, 7.706], [5.809, 2.258, 13.03], [6.161, 8.542, 8.008], [0.676, 4.146, 8.511], [5.316, 7.931, 13.057], [8.3, 8.687, 6.339], [2.06, 7.514, 8.491], [2.782, 2.344, 6.275], [1.2, 4.324, 13.384], [6.246, 7.569, 5.565], [6.214, 5.723, 7.473], [9.278, 8.021, 15.082], [1.424, 9.924, 9.293], [0.706, 7.518, 11.412], [2.756, 3.814, 5.587], [6.211, 10.37, 6.192], [6.371, 10.26, 12.254], [10.495, 1.789, 7.826], [9.468, 9.701, 8.345], [2.093, 6.323, 6.182], [4.251, 1.66, 6.053], [4.019, 9.066, 9.423], [1.393, 2.302, 10.231], [6.371, 8.343, 10.599], [6.706, 8.83, 6.511], [8.045, 3.649, 6.207], [2.754, 2.567, 11.11], [2.912, 1.781, 12.466], [3.29, 5.213, 6.169], [9.556, 10.089, 13.267], [6.574, 2.039, 10.611], [4.852, 6.6, 9.435], [10.528, 3.291, 13.804], [5.61, 4.048, 9.396], [8.241, 1.667, 12.286], [0.1, 7.774, 12.913], [1.117, 7.121, 7.22], [6.662, 1.302, 12.103], [1.428, 1.684, 5.626], [7.371, 4.934, 5.379], [9.78, 4.975, 8.472], [2.018, 5.194, 12.28], [6.162, 5.963, 5.868], [6.855, 2.518, 6.23], [9.676, 9.382, 6.774], [8.59, 4.231, 7.647], [10.389, 1.69, 6.194], [5.375, 8.152, 9.364], [3.717, 4.89, 7.7], [0.492, 8.458, 6.529], [6.441, 8.613, 12.213], [9.101, 5.114, 9.93], [5.394, 2.428, 9.56], [9.234, 8.531, 13.582], [4.003, 8.818, 24.335], [2.147, 4.448, 19.77], [7.381, 10.088, 20.683], [6.771, 0.974, 18.065], [2.254, 2.417, 23.905], [2.254, 7.666, 23.903], [8.533, 0.722, 17.22], [7.506, 6.377, 24.272], [4.22, 0.814, 18.328], [4.003, 5.002, 22.805], [5.754, 7.665, 23.904], [4.1, 7.696, 20.549], [9.15, 4.044, 13.315], [4.725, 1.05, 15.629], [5.892, 2.756, 19.77], [0.507, -0.248, 22.804], [9.229, 5.585, 18.156], [4.264, 4.625, 18.237], [0.502, 3.568, 24.329], [5.753, 9.132, 22.516], [2.463, 0.499, 19.635], [6.007, 8.065, 20.379], [5.765, 0.846, 19.864], [2.068, 7.924, 20.478], [9.333, 9.303, 20.188], [9.316, 2.416, 17.918], [0.505, 6.378, 24.271], [4.005, 1.128, 24.278], [2.255, 3.881, 22.513], [4.093, 2.113, 14.088], [10.087, 3.996, 17.149], [9.256, 9.136, 22.512], [2.256, 1.155, 22.323], [9.257, 6.407, 22.317], [9.254, 2.415, 23.898], [0.505, 8.82, 24.329], [9.24, 5.978, 20.103], [7.501, 3.566, 24.324], [5.751, 1.153, 22.317], [7.505, 1.126, 24.268], [5.49, 10.214, 16.896], [5.616, 4.668, 19.797], [5.754, 6.404, 22.32], [6.841, 5.962, 15.836], [5.752, 2.416, 23.898], [9.253, 3.885, 22.51], [9.26, 1.156, 22.316], [0.503, 5.001, 22.803], [2.257, 6.403, 22.32], [7.504, -0.25, 22.802], [0.701, 10.161, 20.615], [4.004, 3.569, 24.331], [2.104, 6.388, 19.234], [7.503, 5.002, 22.803], [4.004, -0.249, 22.809], [0.386, 4.828, 20.655], [2.23, 1.357, 14.991], [2.944, 6.53, 16.005], [3.913, 4.84, 20.763], [4.074, -0.008, 20.734], [2.257, 9.13, 22.511], [9.255, 7.668, 23.9], [8.07, 7.703, 19.816], [4.004, 6.376, 24.275], [0.504, 1.127, 24.275], [5.752, 3.883, 22.509], [1.598, 9.088, 15.616], [7.505, 8.818, 24.328], [2.528, 2.485, 19.526], [2.494, 9.046, 18.905], [9.211, 9.711, 18.268], [10.508, 7.655, 20.334], [5.277, 8.245, 16.345], [6.855, 5.144, 13.321], [7.35, 9.915, 16.164], [1.055, 6.788, 14.991], [1.417, 4.11, 17.8], [7.94, 8.145, 12.69], [7.832, 4.164, 11.462], [7.622, 3.329, 15.582], [10.624, 3.083, 15.378], [9.991, 0.491, 15.713], [4.707, 6.362, 14.579], [1.222, 0.27, 15.956], [5.999, 6.554, 18.929], [3.897, 7.177, 17.983], [5.763, 9.182, 18.776], [7.875, 4.851, 14.848], [2.912, 4.187, 11.372], [1.587, 0.784, 17.616], [9.512, 5.4, 15.516], [3.445, 2.812, 17.22], [7.526, 5.061, 20.666], [4.037, 3.802, 14.949], [7.6, 7.752, 17.212]]}, "notes_on_the_results": {"known_limit": "Where our DFT code holds a lanthanide's 4f shell in the core, it uses pslibrary's PAW files with an added f projector. That projector was set by agreement with VASP, so a repeat in VASP isn't wholly independent. "}, "run_times": ["melt and quench of 2 cells with the learned potential PET-MAD, 64 runs (167 atoms): 3,159 to 6,174 s each on 4 vCPUs (AMD EPYC).", "r²SCAN relaxation in our DFT code, 128 runs (167 atoms): 173 to 892 s each on 16 vCPUs (AMD EPYC, Intel Xeon).", "HSE06 single point in our DFT code, 4 runs (167 atoms): 528 to 905 s each on 16 vCPUs (AMD EPYC)."]}